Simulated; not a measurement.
{"film": "amorphous In–Ga oxide (In:Ga = 3:1)", "defect": "two H in an oxygen vacancy", "method": "Plane-wave PAW DFT in VASP 6.6.1, with the potentials In_d, Ga_d_GW, Zn, O and H, at 450 eV, in a periodic amorphous cell of about 72 metal atoms, made self-consistent at the one k-point (¼, ¼, ¼). Each run begins with a rough one in PBEsol, which in a charged cell gives a BRMIX warning, as it starts from neutral atoms. Every run is a single point at a structure that r²SCAN relaxed in our DFT code, in a cell that a learned potential had quenched. A defect's structure is a minimum from a search about one site. It needn't be the lowest there, nor its charge the stable one. The cell has one defect for about 100 O, and a uniform background cancels any charge. Its O are matched to the perfect film's by the least movement, which also names any vacant site, and a distance from the defect is from the nearest of that site and its H. r²SCAN and LAK are meta-GGAs, and HSE06 is a screened hybrid. A quadrupole coupling, as NMR sees it, is C_Q = eQV_zz/h, where V_zz is the largest principal value in size of the electric field gradient at the nucleus, with the atoms at rest and no spin. η is that tensor's asymmetry, from 0 to 1, and near 1 the sign of C_Q means little. Q is 2.85783 for ²H, −25.58 for ¹⁷O, 772 for ¹¹⁵In, 107 for ⁷¹Ga and 122 for ⁶⁷Zn, in mb (Pyykkö, Mol. Phys. 116, 1328, 2018), the last good to 8%. The cores are frozen, so their polarisation is left out. The atoms described are any H, any hydroxyl's O, the nearest metal to any H on metal and, where electrons are trapped, the nearby metal or pair of metals whose spheres gain most s electrons in r²SCAN. Beside an H, those must also match the metals that hold the electrons in our DFT code. If that leaves no O or no metal, the most changed one is added, which is that within 4 Å whose 1s level the defect moves most, up or down. In, Ga and Zn count as bonded to O within 2.65, 2.35 and 2.5 Å, and to H within 2.45, 2.2 and 2.25, and H to O within 1.3.", "film's_making": "The film is modelled by 8 cubic, periodic and stoichiometric cells of 180 atoms, with no surface and no hydrogen of their own. A learned potential cooled each from a melt, at 10 K/ps from 1,900 to 700 K, at no pressure. r²SCAN relaxed the cells to zero pressure, though a cube keeps a shear stress of about 1 GPa, and aged them: it put a vacancy (neutral, and +2) or a proton at each O, or a hydride beside each metal atom, relaxed, undid that and relaxed again, and kept any form that was over 0.04 eV lower with no O–O or metal–metal bond. A wider search can still find lower ones. A sputtered or ALD film isn't made so, and its structure may differ.", "known_errors": "Against PySCF's r²SCAN with all electrons in 11 small molecules, the gradients at In, Ga and Zn were on average 10 to 12% too small with the usual potentials, and 2 to 4% with semicore ones, which free the next s and p shells. With either they were about 4% too small at O, and 3% too large at H. In four cells of amorphous InGaZnO₄, semicore potentials raised In's by 10%, Ga's by 9% and Zn's by 4%. No value here is corrected for that. In five defects' cells with the usual potentials, a cutoff of 600 eV or four k-points moved an element's in r²SCAN by under 1% on average. No larger cell was tried, and no second code has repeated a film.", "lab_check": "Against seven measured couplings of Zn, Ga and O in crystalline oxides and hydroxides, r²SCAN's median miss was 20%, which misses our bar of 15%, LAK's 20% and HSE06's 18%. r²SCAN's were 20 to 26% too small at three Ga, 43% at the one Zn, and up to 17% too large at three O. With semicore potentials, which we tried afterwards, its median miss was 18%. We found none at In or H, or in a film.", "series": "Quadrupole couplings: pairs of H in oxygen vacancies in amorphous In–Ga oxide (In:Ga = 3:1)", "cell": {"name": "cell 3, site 142", "atoms_with_no_defect": "In54 Ga18 O108", "side_Å": 13.35, "film's_density_g/cm³": 6.51}, "charge": "+2", "hydrogen_is": "one H on metal and a hydroxyl", "metals_about_the_vacant_site_in_the_perfect_film": "InGa2", "atoms_within_4_Å_of_the_defect_or_described_below,_by_their_numbers_in_this_cell,_xyz_in_Å": "the vacant site: 0.32 0.00 -0.12; H 179: 0.00 0.00 0.00; H 180: 2.62 0.29 0.81; O 139: 2.90 0.06 -0.12; Ga 70: -0.02 0.90 1.30; O 168: 1.67 1.19 1.89; Ga 56: 1.85 1.01 -1.33; In 19: -1.57 0.16 -1.54; O 80: 0.24 1.03 -2.26; O 150: -1.03 -0.07 2.50; O 142: 4.39 0.63 2.90; O 110: -2.60 -1.13 -0.29; In 49: -1.77 -1.91 1.40; In 46: 2.48 0.59 3.75; O 169: 1.92 2.73 -0.86; In 13: 3.59 -1.60 -1.38; O 92: -0.56 2.65 1.40; O 98: -0.64 -1.59 -2.54; O 137: -2.53 1.77 -0.56; O 133: 5.64 -0.87 0.54; Ga 68: 5.35 -0.79 2.35; Ga 63: 0.15 -3.04 -1.58; O 104: 1.90 -2.80 -1.28; O 148: -0.90 -3.30 -0.14; O 178: 2.68 -0.01 -2.68; In 48: 4.44 2.75 2.49; In 2: 5.75 0.91 -0.63; O 167: 1.95 -1.75 3.68; In 52: 0.89 -0.66 -3.61; O 126: 5.45 2.57 0.69; In 43: 1.25 3.50 2.14; O 113: 2.73 2.72 3.75; In 18: 3.84 3.75 -0.54; O 173: 4.67 2.28 -1.96; O 157: 3.09 4.19 1.40", "about_this_form": ["The film doesn't go back once this defect is undone, so its changes include a lasting rearrangement."], "nuclei": [{"nucleus": "²H of atom 179", "is": "an H on metal", "neighbours_(and_how_many_O_each_metal_has)": "Ga at 1.58 Å (3 O), In at 2.20 Å (5 O); nearest O at 2.50 and 2.71 Å", "C_Q_MHz": {"r²SCAN": 0.069, "LAK": 0.073, "HSE06": 0.07}, "η": {"r²SCAN": 0.11, "LAK": 0.11, "HSE06": 0.11}}, {"nucleus": "²H of atom 180", "is": "a hydroxyl's H", "neighbours_(and_how_many_O_each_metal_has)": "nearest O at 0.992 and 1.70 Å; its O has Ga at 1.86 Å (4 O), In at 2.19 Å (6 O)", "C_Q_MHz": {"r²SCAN": 0.216, "LAK": 0.214, "HSE06": 0.216}, "η": {"r²SCAN": 0.05, "LAK": 0.06, "HSE06": 0.05}}, {"nucleus": "¹⁷O of atom 139", "is": "a hydroxyl's O", "neighbours_(and_how_many_O_each_metal_has)": "Ga at 1.86 Å (4 O), In at 2.19 Å (6 O); H at 0.992 Å", "from_the_defect_Å": 0.99, "in_the_perfect_film": "Ga at 1.87 Å (4 O), Ga at 1.89 Å (4 O), In at 2.19 Å (6 O)", "moved_from_there_Å": 0.78, "in_the_perfect_film_in_r²SCAN": {"C_Q_MHz": -3.98, "η": 0.7}, "C_Q_MHz": {"r²SCAN": 5.32, "LAK": 5.12, "HSE06": 5.52}, "η": {"r²SCAN": 0.8, "LAK": 0.91, "HSE06": 0.77}}, {"nucleus": "⁷¹Ga of atom 70", "is": "the nearest metal to an H on metal", "neighbours": "O at 1.81, 1.84 and 1.85 Å; H at 1.58 Å; nearest metal In at 3.01 Å", "from_the_defect_Å": 1.58, "in_the_perfect_film": "O at 1.82, 1.82, 1.83 and 1.84 Å; nearest metal Ga at 2.80 Å", "moved_from_there_Å": 0.13, "in_the_perfect_film_in_r²SCAN": {"C_Q_MHz": 14.4, "η": 0.14}, "C_Q_MHz": {"r²SCAN": -11.6, "LAK": -11.4, "HSE06": -12.0}, "η": {"r²SCAN": 0.81, "LAK": 0.82, "HSE06": 0.81}}], "other_atoms_within_4_Å": {"columns": "the atom (and its neighbours), its distance from the defect in Å, C_Q in MHz in the perfect film in r²SCAN, the same here in r²SCAN, LAK and HSE06, and η here in r²SCAN", "rows": ["O 168 (In2Ga) 1.70 1.58 -2.42 2.30 -2.59 0.98", "Ga 56 (4 O) 2.20 22.6 36.6 36.9 37.7 0.26", "In 19 (5 O and 1 H, was 6 O) 2.20 134 251 249 262 0.72", "O 80 (In3Ga) 2.38 -2.90 -2.93 -2.80 -2.99 0.42", "O 150 (In3Ga) 2.71 -1.82 2.07 1.99 2.13 0.52", "O 142 (In2Ga) 2.76 4.14 4.69 4.28 4.96 0.65", "O 110 (In3) 2.85 5.74 5.43 5.02 5.69 0.20", "In 49 (6 O) 2.95 -280 -278 -275 -292 0.08", "In 46 (6 O) 2.96 198 216 212 226 0.31", "O 169 (InGa2) 3.04 4.05 3.33 3.09 3.45 0.26", "In 13 (6 O) 3.04 -184 -209 -209 -219 0.75", "O 92 (In2Ga) 3.05 4.52 4.51 4.12 4.81 0.19", "O 98 (In3Ga) 3.06 -1.77 1.22 1.17 1.26 0.74", "O 137 (In3) 3.14 5.73 6.12 5.60 6.46 0.36", "O 133 (In2Ga, was In2Ga2) 3.25 1.92 4.57 4.30 4.72 0.15", "Ga 68 (4 O) 3.32 21.1 15.2 15.4 16.0 0.40", "Ga 63 (4 O) 3.38 20.6 22.4 22.4 23.2 0.58", "O 104 (In2Ga) 3.42 5.23 5.50 5.05 5.75 0.50", "O 148 (InGa2) 3.42 6.07 6.10 5.74 6.28 0.31", "O 178 (In3Ga) 3.48 -1.98 1.99 1.95 1.97 0.48", "In 48 (6 O) 3.50 221 243 242 254 0.88", "In 2 (6 O) 3.50 207 242 240 253 0.06", "O 167 (In3Ga) 3.58 4.85 4.95 4.59 5.15 0.40", "In 52 (5 O) 3.60 185 -148 -147 -158 0.89", "O 126 (In4) 3.64 3.34 3.16 2.96 3.33 0.35", "In 43 (6 O) 3.74 -207 -230 -228 -241 0.51", "O 113 (In4) 3.82 1.51 1.20 1.06 1.29 0.48", "In 18 (6 O) 3.91 -199 -175 -175 -185 0.75", "O 173 (In4) 3.98 -1.32 -1.34 -1.22 -1.43 0.36", "O 157 (In4) 3.98 2.65 2.87 2.73 3.00 0.70"]}, "run_times": ["r²SCAN ground state, with core levels and field gradients, in VASP, 2 runs (180 to 181 atoms): 660 to 699 s each on 16 vCPUs (AMD EPYC, Intel Xeon).", "LAK ground state, with core levels and field gradients, in VASP (181 atoms): 1,015 s on 16 vCPUs (AMD EPYC).", "HSE06 ground state, with core levels and field gradients, in VASP (181 atoms): 3,773 s on 16 vCPUs (AMD EPYC)."]}